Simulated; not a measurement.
{"formula": "MgInVO4", "space_group": "P4_122", "property": "magnetic ground state among collinear orders", "method": {"name": "r²SCAN+U (U = 1 eV on V)", "program": "dft", "known_error": "On oxides and halides with a U in our tests, it told rightly whether a magnet has a net moment or is an antiferromagnet in 158 of 184, missed measured ordered moments by 0.3 μB on average, and gave an order to 10 of 11 that really have none. Its competing phases and elements may have used any of our builds. Put on one zero, their energies agreed within 0.13 meV per atom in nine of ten, but about one magnetic run in fifty ended in another state."}, "notes": ["The moments are spins alone, and a site's is that within a sphere whose radius is about 0.4 of its atom's shortest bond.", "In our tests on oxides, the gap in r²SCAN with a U missed measured ones by 0.5 eV on average, and was about as often too wide as too narrow."], "caution": "Some of these results are doubtful; see the notes after them.", "structure": {"cell": {"a": 6.079, "c": 8.731}, "sites": [["Mg", "4a", 0, 0.2499, 0], ["In", "4c", 0.2484, 0.2484, 0.375], ["V", "4b", 0.5, 0.2506, 0], ["O", "8d", 0.0281, 0.2583, 0.7604], ["O", "8d", 0.2572, 0.4765, 0.987]], "relaxed_in": "r²SCAN+U (U = 1 eV on V)", "starting_structure": "a calculated one from the Open Quantum Materials Database"}, "values": {"magnetic_order": "antiferromagnetic", "kind_of_order_is_decided_in_this_method": true, "net_moment_μB_per_formula_unit": 0.0, "site_moments_μB": {"V": [1.53, -1.53]}, "list_of_orders": [{"order": "the ground state's order (spins opposed in all of the V–V pairs at 3.08 Å, all at 5.27 Å and none at 5.31 Å)", "energy_meV_per_magnetic_atom": -15.1}, {"order": "spins opposed in all of the V–V pairs at 3.08 Å, none at 5.27 Å and all at 5.31 Å", "energy_meV_per_magnetic_atom": -14.9}, {"order": "spins opposed in half of the V–V pairs at 3.08 Å, half at 5.27 Å and all at 5.31 Å", "energy_meV_per_magnetic_atom": -8.6}, {"order": "spins opposed in half of the V–V pairs at 3.08 Å, half at 5.27 Å and none at 5.31 Å", "energy_meV_per_magnetic_atom": -8.3}, {"order": "parallel spins", "energy_meV_per_magnetic_atom": 0}]}, "ground_state": {"method": "r²SCAN+U", "program": "dft", "energy_above_hull_meV_per_atom": 21}, "notes_on_the_results": {"notes": ["By their coarse meshes of k-points, the list's energies can be several meV off.", "Spins are opposed in all of the V–V pairs at 3.06 Å. The spins form alternating (001) layers, 2.2 Å apart.", "This is the lowest state found from eight collinear starts. The list's distances and energies, per V, are from rougher runs with fewer k-points, on the structure relaxed from parallel spins. With the two compared states relaxed and with the full k-points, this state lies 18.5 meV per V below parallel spins. The list leaves out further states, from −8.1 up.", "The electrons with a U may settle in several states, and this is the lowest that a search found in this cell."]}}